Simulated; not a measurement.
{"formula": "CaCu4Sb2", "space_group": "R-3m", "property": "band gap", "method": {"name": "HSE06, without phonons or spin–orbit coupling, but for the values that name the coupling", "program": "dft", "known_error": "In our tests HSE06 closed several narrow gaps, of up to 0.3 eV, and an optical one of 0.75 eV. A zero can also be false where the real crystal has a lower symmetry."}, "caution": "The crystal's structure or ground state is in some doubt; see the notes after the results.", "values": {"band_gap_eV": 0.0, "band_gap_with_spin_orbit_eV": 0.0}, "structure": {"cell": {"a": 4.305, "c": 23.971}, "sites": [["Ca", "3a", 0, 0, 0], ["Cu", "6c", 0, 0, 0.1416], ["Cu", "6c", 0, 0, 0.4463], ["Sb", "6c", 0, 0, 0.2515]], "relaxed_in": "r²SCAN", "starting_structure": "a calculated one from the Alexandria database"}, "ground_state": {"method": "r²SCAN", "program": "dft", "energy_above_hull_meV_per_atom": 58, "band_gap_eV": 0.0, "band_gap_with_spin_orbit_eV": 0.0, "magnetic_order": "none"}, "notes_on_the_results": {"notes": ["When HSE06 is made self-consistent with spin–orbit coupling, there is still no gap.", "The remaining notes are on the crystal's structure and ground state.", "Learned potentials relaxed some other structures of this formula and put them higher, and DFT didn't calculate them, so one may still be lower."]}, "run_times": {"this_property": ["HSE06 single point with band energies (7 atoms, 196 k-points, bands at 2 k-points): 37 s on 16 vCPUs (AMD EPYC).", "r²SCAN+SOC single point with band energies (7 atoms, 256 k-points, with a search for the band edges over many further k-points): 10 s on 16 vCPUs (AMD EPYC).", "HSE06+SOC single point with band energies (7 atoms, 196 k-points, bands at 2 k-points): 3.5 min on 32 vCPUs (AMD EPYC).", "Together these used 2.1 vCPU-hours."]}}